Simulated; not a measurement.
{"formula": "La5Al2Se2", "space_group": "Cmce", "property": "electric field gradients and quadrupole couplings", "method": {"name": "r²SCAN+rVV10", "program": "dft", "known_error": "In our tests on 74 crystals, none a known magnet or with a U, 83 quadrupole couplings lay typically 10% from the measured ones, but small ones can be far off, and in four salts with nearly degenerate d orbitals Fe's Mössbauer splittings were mostly 1.6 to 3 times too large."}, "notes": ["The gradients are for atoms at rest. Vzz is the tensor's principal value of largest size. A coupling is the size of eQVzz/h, for the isotope's tabulated quadrupole moment Q (Stone, IAEA, INDC(NDS)-0833, 2021). A site's number counts its element's sites in the structure's order.", "The gradients are those of the magnetic state, whose order, uneven filling of the orbitals or slight distortion can give a site a gradient or an asymmetry that the structure's symmetry forbids. Where it makes a site's atoms differ, the largest is given. An NQR line leaves out the hyperfine field of that order, which would split it."], "caution": "Some of these results are doubtful; see the notes after them.", "structure": {"cell": {"a": 15.641, "b": 8.113, "c": 8.21}, "sites": [["La", "4a", 0, 0, 0], ["La", "16g", 0.1438, 0.1728, 0.3347], ["Al", "8f", 0, 0.1158, 0.6147], ["Se", "8d", 0.1964, 0, 0]], "relaxed_in": "r²SCAN+rVV10", "starting_structure": "a guess, made by putting other elements into a known structure and scaling its cell"}, "values": {"sites": {"La1": {"Vzz_1e21_V_per_m2": -3.11, "asymmetry": 0.08, "isotope": "139La", "quadrupole_coupling_size_MHz": 15.5, "highest_NQR_line_MHz": 3.31}, "La2": {"Vzz_1e21_V_per_m2": 8.1, "asymmetry": 0.03, "isotope": "139La", "quadrupole_coupling_size_MHz": 40.3, "highest_NQR_line_MHz": 8.64}, "Al": {"Vzz_1e21_V_per_m2": -0.71, "asymmetry": 0.37, "Vzz_axis": "along a", "isotope": "27Al", "quadrupole_coupling_size_MHz": 2.51, "highest_NQR_line_MHz": 0.733}, "Se": {"Vzz_1e21_V_per_m2": 2.67, "asymmetry": 0.83}}}, "ground_state": {"method": "r²SCAN+rVV10", "program": "dft", "energy_above_hull_meV_per_atom": 83, "magnetic_order": "ferromagnetic", "kind_of_order_is_decided_in_this_method": false}, "notes_on_the_results": {"notes": ["By Löwdin's projections, Al's p orbital along the axis of Vzz holds 0.87 electrons, and the two across it 0.76 each on average. These counts move charge from anions to cations, so they compare only between sites with like neighbours, and to about 0.03 electron. In our tests an imbalance of under 0.2 electron followed the gradient poorly.", "At La1, La2 and Se, a coarser mesh of k-points may change the gradient by up to a quarter, or by 0.04 × 10²¹ V/m² where it is small.", "Where the asymmetry is near 1, Vzz's sign and axis say little.", "The remaining notes are on the crystal's structure and ground state.", "DFT often gives a metal weak moments that the real one lacks, so this one's may not be real."]}, "run_times": {"this_property": ["r²SCAN+rVV10 single point with electric field gradients, 2 runs (18 atoms, spin-polarised): 89 s (200 k-points) and 2.3 min (360 k-points) on 16 vCPUs (AMD EPYC).", "r²SCAN+rVV10 single point (18 atoms, 200 k-points, spin-polarised): 72 s on 16 vCPUs (AMD EPYC).", "Together these used 79 vCPU-minutes."]}}